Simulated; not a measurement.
{"formula": "C17H16O2", "space_group": "P2_1", "property": "spin–orbit splittings at the band edges", "method": {"name": "r²SCAN with spin–orbit coupling", "program": "dft", "known_error": "In our tests on 11 semiconductors with no atom heavier than tellurium, r²SCAN's split-off energies were typically 5% under the measured ones (in Carrier and Wei, arXiv:cond-mat/0403409), while its gaps are usually too narrow, and its spin splittings have had only one test against measurement (Sakano et al., arXiv:1205.3005)."}, "notes": ["The bands, and so the gap, were made self-consistent with spin–orbit coupling, with no atom moved.", "Coordinates of k are in the reciprocal axes of the conventional cell.", "The remaining notes are on the crystal's structure and ground state.", "In a crystal of molecules, the gap in r²SCAN+rVV10 was typically 35 to 45% narrower than by G₀W₀ in our tests."], "values": {"r²SCAN_gap_without_the_coupling_eV": 3.14, "r²SCAN_gap_with_the_coupling_eV": 3.14, "valence_top_at": "zone-boundary point k = (0.5, 0, 0)", "conduction_bottom_at": "near k = (0.42, 0, 0.38)", "valence_spin_splitting_meV": 0, "valence_spin_splitting_coefficient_α_eV_Å": "under 0.05", "conduction_spin_splitting_meV": 0}, "structure": {"cell": {"a": 6.077, "b": 6.6, "c": 15.428, "beta": 96.06}, "sites": [["C", "2a", -0.0171, -0.0165, 0.443], ["C", "2a", 0.0029, 0.069, 0.7533], ["C", "2a", 0.0104, 0.2408, 0.8185], ["C", "2a", 0.0474, 0.581, 0.6373], ["C", "2a", 0.0876, 0.5165, 0.9551], ["C", "2a", 0.1127, 0.0172, 0.0989], ["C", "2a", 0.1528, 0.8806, 0.1676], ["C", "2a", 0.1884, 0.4763, 0.504], ["C", "2a", 0.2104, 0.2422, 0.872], ["C", "2a", 0.2499, 0.6706, 0.6664], ["C", "2a", 0.2526, 0.3793, 0.9404], ["C", "2a", 0.2486, 0, 0.7561], ["C", "2a", 0.288, 0.7695, 0.7544], ["C", "2a", 0.3564, 0.0873, 0.8422], ["C", "2a", 0.3906, 0.5658, 0.532], ["C", "2a", 0.3572, 0.1109, 0.684], ["C", "2a", 0.4211, 0.661, 0.6127], ["H", "2a", 0.0585, 0.6211, 0.3126], ["H", "2a", 0.0852, 0.0866, 0.3209], ["H", "2a", 0.1154, 0.6251, 0.0078], ["H", "2a", 0.1642, 0.3994, 0.4417], ["H", "2a", 0.1394, 0.9104, 0.464], ["H", "2a", 0.1842, 0.6985, 0.7992], ["H", "2a", 0.2379, 0.1283, 0.0875], ["H", "2a", 0.243, 0.459, 0.1862], ["H", "2a", 0.3084, 0.8848, 0.2091], ["H", "2a", 0.2748, 0.0671, 0.6205], ["H", "2a", 0.3411, 0.275, 0.6898], ["H", "2a", 0.4097, 0.3788, 0.9809], ["H", "2a", 0.42, 0.2279, 0.3646], ["H", "2a", 0.4609, 0.746, 0.7802], ["H", "2a", 0.5247, 0.5614, 0.4911], ["H", "2a", 0.4676, 0.572, 0.3137], ["O", "2a", 0.1318, 0.4071, 0.2218], ["O", "2a", 0.4604, 0.5409, 0.1226]], "relaxed_in": "r²SCAN+rVV10", "starting_structure": "a measured one from the Crystallography Open Database"}, "ground_state": {"method": "r²SCAN+rVV10", "program": "dft", "energy_above_hull_meV_per_atom": 160, "magnetic_order": "none"}, "notes_on_the_results": {"notes": ["Without the coupling, neither edge is a threefold level that lies clear of the other bands, so no split-off energy is given.", "Spins at the valence edge: the band's two branches lie within 1 meV of each other. Near the zone-boundary point k = (0.5, 0, 0) they have no splitting that is linear in k, or one with a coefficient under 0.05 eV Å.", "Spins at the conduction edge: the band's two branches lie within 1 meV of each other. The edge lies 0.105 Å⁻¹ from the zone-boundary point k = (0.5, 0, −0.5), where time reversal makes them meet, and 7.5 meV lower than the band there. That is more than the splitting, so the edge has been moved by something else, and no linear coefficient describes it."]}, "run_times": {"this_property": ["r²SCAN single point, 2 runs (70 atoms): 17 s (18 k-points) and 37 s (60 k-points) on 16 vCPUs (Intel Xeon).", "r²SCAN single point with band energies, 3 runs (70 atoms, 18 k-points): from 17 s (bands at 10 k-points) to 41 s (bands at 33 k-points) on 16 vCPUs (Intel Xeon), summing to 92 s.", "r²SCAN+SOC single point with band energies (70 atoms, 18 k-points, with a search for the band edges over many further k-points): 3.6 min on 16 vCPUs (Intel Xeon).", "Together these used 96 vCPU-minutes."]}}